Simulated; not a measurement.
{"formula": "RuIrGaGe", "space_group": "F-43m", "property": "Mössbauer parameters", "of": {"nucleus": "193Ir"}, "method": {"name": "r²SCAN", "program": "dft", "known_error": "In our tests its isomer shifts missed 7 measured ones by 0.12 mm/s on average, of a range of 2.5, but none was in an alloy."}, "notes": ["The parameters are for atoms at rest. They are calculated with harder PAW data than usual. Velocities are for the γ ray of 73 keV.", "The isomer shift is against Ir metal, from the density at the nucleus by a straight line that is fitted to the measured shifts of 7 sites. So few sites make the known error itself unsure, and five of them are complex ions, which we calculated in salts of our own choice.", "The values leave out spin–orbit coupling."], "structure": {"cell": {"a": 6.039}, "sites": [["Ru", "4a", 0, 0, 0], ["Ir", "4b", 0.5, 0.5, 0.5], ["Ga", "4c", 0.25, 0.25, 0.25], ["Ge", "4d", 0.75, 0.75, 0.75]], "relaxed_in": "r²SCAN", "starting_structure": "a calculated one from the Alexandria database"}, "values": {"sites": {"Ir": {"isomer_shift_mm_per_s": -1.1, "quadrupole_splitting_mm_per_s": 0}}}, "ground_state": {"method": "r²SCAN", "program": "dft", "energy_above_hull_meV_per_atom": 82, "magnetic_order": "none"}, "notes_on_the_results": {"notes": ["By Löwdin's projections, Ir's d orbitals hold 8.11 electrons. These counts move charge from anions to cations, so they compare only between sites with like neighbours, and to about 0.03 electron."]}, "run_times": {"this_property": ["r²SCAN single point with electric field gradients, 2 runs (4 atoms, 800 eV cutoff): 51 s (19×19×19 k-mesh) and 1.9 min (26×26×26 k-mesh) on 4 vCPUs (Intel Xeon).", "r²SCAN single point (4 atoms, 16×16×16 k-mesh): 15 s on 4 vCPUs (AMD EPYC).", "Together these used 12 vCPU-minutes."]}}